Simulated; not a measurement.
{"series": "cyclo[C(CHCH)CH(O)CHCHCHCH]* + O* → cyclo[C(CHC)CH(O)CHCHCHCH]* + OH*, on the clean faces of conductors", "what_changes": "the face", "about": "These values are gathered from the members' own records, and the series may have further members that aren't given here. A pair of members is compared in the methods that have both. The methods disagree on it if two put it in opposite orders, each by more than any stated margin, and it's otherwise too close to tell if one is within that margin. Signs are counted likewise. A percentage is null where the mean size is within the margin. Agreement between methods doesn't show that they're right.", "quantities": [{"quantity": "the reaction's energy, in eV", "methods_and_checks": ["Plane-wave PAW DFT. rev-vdW-DF2 made the structures and vibrations, from starts that learned potentials proposed, and r²SCAN+rVV10, optB88-vdW and RPBE are single points on those structures. optB88-vdW is close kin to rev-vdW-DF2, so their agreement shows little, and RPBE has no dispersion, so it binds large fragments too weakly. A star marks what is adsorbed. Each fragment is alone in its cell on a clean face, where a film that grows is crowded and rough. Energies are electronic, with no zero-point energy unless they say so. Against 9 binding energies of H, O and small molecules on Ru, Rh and Ir, derived from measurements, the mean absolute error was 0.33 eV (29% of the mean size) in rev-vdW-DF2, 0.49 (43%) in r²SCAN+rVV10, 0.33 (29%) in optB88-vdW and 0.29 (25%) in RPBE. In rev-vdW-DF2, all of them were too strong. RPBE's error is mostly that of NH₃ and two alkanes, which it binds too weakly or not at all. In rev-vdW-DF2, 7 differences between them of over 0.2 eV (0.61 on average) were 25% off, and 100% had the right sign. So rev-vdW-DF2 missed our pass mark (0.2 eV and 25%, with differences under 50% off and 85% right in sign). Trends between faces are barely tested. No measured case had a halogen, a precursor or a large ligand, or was on Mo or a compound."], "members": [{"member": "Ru(10-11)", "rev-vdW-DF2": 0.17, "r²SCAN+rVV10": 0.11, "optB88-vdW": 0.2, "RPBE": 0.17}, {"member": "Ru(10-15)", "rev-vdW-DF2": -0.41, "r²SCAN+rVV10": -0.42, "optB88-vdW": -0.44, "RPBE": -0.49}], "agreement": {"margin": 0.05, "all methods but RPBE": {"on_each_member's_sign": {"agree": 2, "disagree": 0}, "on_each_pair's_order": {"agree": 1, "disagree": 0}}, "all methods": {"on_each_member's_sign": {"agree": 2, "disagree": 0}, "on_each_pair's_order": {"agree": 1, "disagree": 0}}, "r²SCAN+rVV10 against rev-vdW-DF2": {"on_each_member's_sign": {"agree": 2, "disagree": 0}, "on_each_pair's_order": {"agree": 1, "disagree": 0}, "mean_difference": -0.035, "mean_absolute_difference_as_percent_of_the_mean_size": 12.1, "mean_absolute_difference_in_changes_between_members_as_percent_of_their_mean_size": 8.6}, "optB88-vdW against rev-vdW-DF2": {"on_each_member's_sign": {"agree": 2, "disagree": 0}, "on_each_pair's_order": {"agree": 1, "disagree": 0}, "mean_difference": 0.0, "mean_absolute_difference_as_percent_of_the_mean_size": 10.3, "mean_absolute_difference_in_changes_between_members_as_percent_of_their_mean_size": 10.3}, "RPBE against rev-vdW-DF2": {"on_each_member's_sign": {"agree": 2, "disagree": 0}, "on_each_pair's_order": {"agree": 1, "disagree": 0}, "mean_difference": -0.04, "mean_absolute_difference_as_percent_of_the_mean_size": 13.8, "mean_absolute_difference_in_changes_between_members_as_percent_of_their_mean_size": 13.8}}}, {"quantity": "the barrier, as the rise from the reactants to the highest of them, the top and the products, in eV", "methods_and_checks": ["Plane-wave PAW DFT. rev-vdW-DF2 made the structures and vibrations, from starts that learned potentials proposed, and r²SCAN+rVV10, optB88-vdW and RPBE are single points on those structures. optB88-vdW is close kin to rev-vdW-DF2, so their agreement shows little, and RPBE has no dispersion, so it binds large fragments too weakly. A star marks what is adsorbed. Each fragment is alone in its cell on a clean face, where a film that grows is crowded and rough. Energies are electronic, with no zero-point energy unless they say so. Against 15 barriers of small molecules on Ru, Rh, Ir and NiAl, derived from measurements (three are those of functionals that match molecular beams, one of them RPBE), the mean absolute error was 0.41 eV (46% of the mean size) in rev-vdW-DF2, 0.50 (55%) in r²SCAN+rVV10, 0.35 (39%) in optB88-vdW and 0.16 (18%) in RPBE. On average rev-vdW-DF2 put the 7 from the gas 0.56 eV (77%) too low, the 5 splittings on the surface 0.29 eV (31%) too low and the 3 recombinations 0.28 eV (22%) too high. In rev-vdW-DF2, 29 differences between them of over 0.2 eV (0.87 on average) were 58% off, and 86% had the right sign. So rev-vdW-DF2 missed our pass mark (0.2 eV and 25%, with differences under 50% off and 85% right in sign). RPBE met it. Trends between faces are barely tested. No measured case had a halogen, a precursor or a large ligand, or was on Mo or a silicide."], "members": [{"member": "Ru(10-11)", "rev-vdW-DF2": 1.26, "r²SCAN+rVV10": 1.31, "optB88-vdW": 1.28, "RPBE": 1.26}, {"member": "Ru(10-15)", "rev-vdW-DF2": 1.36, "r²SCAN+rVV10": 1.43, "optB88-vdW": 1.31, "RPBE": 1.34}], "agreement": {"margin": 0.05, "all methods but RPBE": {"on_each_member's_sign": {"agree": 2, "disagree": 0}, "on_each_pair's_order": {"agree": 0, "disagree": 0, "too_close_to_tell": 1}}, "all methods": {"on_each_member's_sign": {"agree": 2, "disagree": 0}, "on_each_pair's_order": {"agree": 0, "disagree": 0, "too_close_to_tell": 1}}, "r²SCAN+rVV10 against rev-vdW-DF2": {"on_each_member's_sign": {"agree": 2, "disagree": 0}, "on_each_pair's_order": {"agree": 1, "disagree": 0}, "mean_difference": 0.06, "mean_absolute_difference_as_percent_of_the_mean_size": 4.6, "mean_absolute_difference_in_changes_between_members_as_percent_of_their_mean_size": 20.0}, "optB88-vdW against rev-vdW-DF2": {"on_each_member's_sign": {"agree": 2, "disagree": 0}, "on_each_pair's_order": {"agree": 0, "disagree": 0, "too_close_to_tell": 1}, "mean_difference": -0.015, "mean_absolute_difference_as_percent_of_the_mean_size": 2.7, "mean_absolute_difference_in_changes_between_members_as_percent_of_their_mean_size": 70.0}, "RPBE against rev-vdW-DF2": {"on_each_member's_sign": {"agree": 2, "disagree": 0}, "on_each_pair's_order": {"agree": 1, "disagree": 0}, "mean_difference": -0.01, "mean_absolute_difference_as_percent_of_the_mean_size": 0.8, "mean_absolute_difference_in_changes_between_members_as_percent_of_their_mean_size": 20.0}}}]}